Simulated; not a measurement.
{"formula": "GaP", "space_group": "F-43m", "property": "the optical frequencies, with the atoms that move in each", "method": {"name": "lattice dynamics at Γ, starting from the crystal as relaxed in BLYP", "program": "our DFT code", "run_in": "BLYP", "as_run": ["Our DFT code calculated the vibrations at Γ by perturbation theory in BLYP, for the relaxed crystal."], "in_general": "The harmonic frequencies at the zone centre of the primitive cell are calculated in the ground state's own method and magnetic order, for a metal or an insulator. They leave out the longitudinal shift, anharmonicity and the rest of the zone, so they can't show that a crystal is stable. Against 15 or more crystals' measurements, r²SCAN's and HSE06's highest frequency was typically 2 or 3% off, more if soft. Our DFT code gives the force constants, or VASP the forces on displaced atoms, from which our own scripts take them. The scripts impose the crystal's symmetry and the acoustic sum rule, and find the modes."}, "notes": ["Our DFT code calculated the vibrations at Γ by perturbation theory in BLYP, for the relaxed crystal."], "structure": {"cell": {"a": 5.597}, "sites": [["Ga", "4a", 0, 0, 0], ["P", "4c", 0.25, 0.25, 0.25]], "relaxed_in": "BLYP", "starting_structure": "a measured one from the Crystallography Open Database"}, "values": {"lowest_optical_vibration_at_Γ_in_cm⁻¹": 327, "highest_vibration_at_Γ_without_the_longitudinal_shift_in_cm⁻¹": 327}, "notes_on_the_results": {"notes": ["Optical vibrations at Γ in cm⁻¹: 327 (×3). Its kinetic energy is 69% P and 31% Ga. In a polar crystal these are the transverse frequencies.", "Each element's frequency in cm⁻¹, if one of its atoms moved in every primitive cell, all in step, with the other atoms held, as a root mean square over sites and directions: Ga 181 and P 272. That leaves out the forces between an atom and its own copies, the nearest 4.0 Å away, so an atom that moved alone could be far faster. The root mean square of all the frequencies at Γ, with the three acoustic ones as zero, is 231 cm⁻¹."]}, "run_times": {"this_calculation": ["Our DFT code, BLYP DFPT Γ-point phonons with their ground state (2 atoms, 8×8×8 k-mesh): 3 s on 4 vCPUs (Intel Xeon)."]}}